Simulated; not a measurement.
{"formula": "BaInF5", "space_group": "Immm", "property": "electric field gradients and quadrupole couplings", "method": {"name": "r²SCAN", "program": "dft", "known_error": "In our tests on 74 crystals, 83 quadrupole couplings of various elements lay typically 10% from the measured ones, and within 25% four times in five, though small ones can be far off."}, "notes": ["The gradients are for atoms at rest. Vzz is the tensor's principal value of largest size. A coupling is the size of eQVzz/h, for the isotope's tabulated quadrupole moment Q (Stone, IAEA, INDC(NDS)-0833, 2021). A site's number counts its element's sites in the structure's order.", "Spin–orbit coupling is left out, which can move the gradients at and beside In. In our tests it moved some heavy elements' by next to nothing, and Bi's in Bi₂Se₃ by over half.", "The remaining notes are on the crystal's structure and ground state.", "The gap of a halide in r²SCAN is typically 25 to 35% too narrow, by our tests."], "caution": "Some of these results are doubtful; see the notes after them.", "values": {"sites": {"Ba": {"Vzz_1e21_V_per_m2": 13.2, "asymmetry": 0.02, "isotope": "137Ba", "quadrupole_coupling_size_MHz": 75.1, "highest_NQR_line_MHz": 37.5}, "In": {"Vzz_1e21_V_per_m2": -9.47, "asymmetry": 0.91, "Vzz_axis": "along c (towards a neighbouring F)", "isotope": "115In", "quadrupole_coupling_size_MHz": 177, "highest_NQR_line_MHz": 27.4}, "F1": {"Vzz_1e21_V_per_m2": 11.5, "asymmetry": 0.25}, "F2": {"Vzz_1e21_V_per_m2": 7.01, "asymmetry": 0.33}, "F3": {"Vzz_1e21_V_per_m2": 9.09, "asymmetry": 0.0}}}, "structure": {"cell": {"a": 4.28, "b": 7.23, "c": 9.12}, "sites": [["Ba", "2a", 0, 0, 0], ["In", "2c", 0.5, 0.5, 0], ["F", "2d", 0.5, 0, 0.5], ["F", "4h", 0, 0.2887, 0.5], ["F", "4i", 0, 0, 0.2775]], "relaxed_in": "r²SCAN", "starting_structure": "a calculated one from the Alexandria database"}, "ground_state": {"method": "r²SCAN", "program": "dft", "energy_above_hull_meV_per_atom": 81, "magnetic_order": "none"}, "notes_on_the_results": {"notes": ["By Löwdin's projections, In's p orbital along the axis of Vzz holds 0.32 electrons, and the two across it 0.32 each on average. These counts move charge from anions to cations, so they compare only between sites with like neighbours, and to about 0.03 electron. In our tests an imbalance of under 0.2 electron followed the gradient poorly.", "Where the asymmetry is near 1, Vzz's sign and axis say little.", "The remaining notes are on the crystal's structure and ground state.", "Another structure of this formula, one from the Materials Project in space group P2_1/c, lies 60 meV per atom below the crystal."]}, "run_times": {"this_property": ["r²SCAN single point with electric field gradients (7 atoms, 288 k-points): 9 s on 4 vCPUs (AMD EPYC).", "r²SCAN single point (7 atoms, 288 k-points): 11 s on 4 vCPUs (AMD EPYC).", "Together these used 80 vCPU-seconds."]}}